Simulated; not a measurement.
{"material": "A free film of polar orthorhombic (Pca2₁) HfO2 with (111) faces, 5 layers of cations thick, at its crystal's own lattice, with 2 × (H2O taken up) on each face of the cell, with 1 × (H⁺ taken off on the polarisation's positive face and H⁺ added on its negative one) in the cell", "series": ["A free film of polar orthorhombic (Pca2₁) HfO2 with (111) faces, 5 layers of cations thick, at its crystal's own lattice, with n × (H2O taken up) on each face of the cell, with 1 × (H⁺ taken off on the polarisation's positive face and H⁺ added on its negative one) in the cell. What changes is the number n.", "A free film of polar orthorhombic (Pca2₁) HfO2 with (111) faces, 5 layers of cations thick, at its crystal's own lattice, with 2 × (H2O taken up) on each face of the cell. What changes is what cancels the polarisation's bound charge.", "A free film of a compound in the phase polar orthorhombic (Pca2₁) with (111) faces, 5 layers of cations thick, at its crystal's own lattice, with 2 × (H2O taken up) on each face of the cell, with 1 × (H⁺ taken off on the polarisation's positive face and H⁺ added on its negative one) in the cell. What changes is the compound."], "method": "Plane-wave PAW DFT in VASP 6.6.1, with static nuclei and a 600 eV cutoff, on a neutral periodic film of Hf20O44H8 with 14 Å of vacuum and a dipole correction. It was cut from the crystal's r²SCAN+rVV10 structure (indexed on a cell of 5.225, 5.015 and 5.038 Å at 90.0°, 90.0° and 90.0°), with a face of 7.108 × 7.242 Å at 60.8°. Energies are on a 1×2 k-mesh that is shifted off Γ. Levels are on a 2×2 one with Γ, which can miss a band's edge, and so are HSE06's energies, as differences from r²SCAN+rVV10's. One-shot HSE06 is HSE06's energy and levels on r²SCAN+rVV10's orbitals, without self-consistency. There is no vibrational energy, substrate or electrode. The learned potential PET-MAD, with an electrostatic term of ours, relaxed 1086 arrangements of a face on 1 cut of the crystal, with the inside held, and then 48 whole films. With its steps, r²SCAN+rVV10 relaxed 3 structures, and this is the lowest that keeps the phase. The others ended +0.04 and +0.05 eV from it. No larger cell was searched, and no other phase unless the film fell into it. Every atom was free, with no symmetry. The other functionals' values are single points on that structure and on its crystal's. By our own marks, a film keeps its phase if at most a twentieth of its middle layers' bonds break, as few are new, and as vectors they lie within 0.35 Å of the crystal's on average. A bond that moves by over 1.2 Å counts as broken.", "known_errors": ["We have no measured energy for this sort of ending.", "The crystals' ionisation energies in HSE06, one-shot or self-consistent, against 9 from photoemission on oxides and GaN: 7% off on average (our mark is 10%), and 3 are too large in size; the changes between them are 71% off (mark 50%), and 24 of 27 go the right way. This missed our marks.", "A search with twice the effort, from another seed, found a lower form, by over 0.02 J/m², in 3 of 34 films with an ending or moved ions that keep their phase. The largest gain was 0.09 J/m², or 8% of their mean surface energy.", "The records give the forms so found, but a film with no such start may have missed as much.", "With hydrogen on the faces, the levels depend on which of several nearly tied arrangements is lowest. In 33 of our first 94 watered films with several forms, those within 0.1 eV of each other differed by over 0.5 eV in the vacuum's step, and by up to 1.9 eV, or 30% of an ionisation energy.", "In PBEsol, Quantum ESPRESSO's energies for each area differ from VASP's by 1.1% on average, in 82 of our bare films.", "On average over the 348 of our bare HfO2 films that had both, one-shot HSE06 differs from self-consistent HSE06 by 0.3% in the energy for each area, +0.05 eV (+0.6%) in the ionisation energy and +0.13 eV (+2.5%) in the gap.", "Another code, our DFT code, with its own PAW files, puts the polar, antipolar and tetragonal crystals' r²SCAN+rVV10 energies over the monoclinic's within 2.1 meV per cation of VASP's, and within 3.5%."], "thickness_at_the_crystal's_density_nm": 1.47, "r²SCAN+rVV10_phase": "Of the 53 bonds that its middle has as cut, it has broken 0, and it has made 0 new. As vectors they lie 0.03 Å from the crystal's. The coordination there is 6.8. So it keeps its phase.", "energies": {"about": "The film's energy over that of its crystal and the gases, for the area of its two faces, so it's their mean. The cell takes up 4 H2O, as free molecules at 0 K.", "surface_energy_J_per_m2": {"r²SCAN+rVV10": 0.485, "r²SCAN": 0.351, "PBEsol": 0.301, "LDA": 0.25, "one-shot HSE06": 0.37, "spread_as_percent_of_the_main_value": 48}, "the_compound's_usual_phase": "monoclinic (P2₁/c)", "the_film's_energy_over_that_phase's_crystal_and_the_gases_meV_per_cation": {"r²SCAN+rVV10": 180.7, "r²SCAN": 160.0, "PBEsol": 144.3, "LDA": 118.6, "one-shot HSE06": 175.7}, "its_own_crystal's_part_of_that_meV_per_cation": {"r²SCAN+rVV10": 44.8, "r²SCAN": 61.7, "PBEsol": 60.0, "LDA": 48.6, "one-shot HSE06": 71.9}, "coverage": "4.45 × (H2O taken up) per nm²", "energy_of_the_change_from_the_bare_film_eV": {"for": "the whole cell", "r²SCAN+rVV10": -7.167, "r²SCAN": -6.453, "PBEsol": -6.287, "LDA": -7.957, "one-shot HSE06": -5.53, "methods_agree_on_the_sign": "yes"}}, "r²SCAN+rVV10_stress": {"about": "The film's stress beyond its crystal's, as the mean of its two faces. It's positive where a face would shrink, and x is along the cell's first axis.", "surface_stress_N_per_m": {"xx": 3.13, "yy": 2.39, "xy": -0.45}}, "r²SCAN+rVV10_polarisation": {"the_crystal's_bound_charge_by_formal_charges": "0.91 e on each face of the cell (33 μC/cm²), positive on the bottom", "opposite_charge_of_the_moved_ions_e": 1, "cations'_mean_shift_against_the_anions_along_x_y_and_the_normal_A": {"in_the_crystal": [0.204, -0.114, -0.168], "in_the_film's_middle": [0.204, -0.119, -0.181]}, "about_that_shift": "The film's is the crystal's, plus the mean change in each middle cation's offset from the centre of the 8 anions that are its nearest in the unstrained crystal. ", "that_shift_in_the_middle_along_the_crystal's_as_percent_of_it": 104}, "levels_eV": {"the_top's_vacuum_over_the_bottom's": {"r²SCAN+rVV10": 0.33, "r²SCAN": 0.33, "PBEsol": 0.32, "LDA": 0.33}, "about_the_edges": "Against the vacuum beside each face. The film's own edges are its last filled and first empty levels, wherever in the film they lie. The crystal's edges are those of the bulk, placed by the mean potential at the middle layers' cations, so they leave out surface states and confinement.", "the_film's_own_edges": {"r²SCAN+rVV10": {"top": {"ionisation_energy": 6.56, "electron_affinity": 1.66}, "bottom": {"ionisation_energy": 6.23, "electron_affinity": 1.33}, "gap": 4.9}, "one-shot HSE06": {"top": {"ionisation_energy": 7.32, "electron_affinity": 1.24}, "bottom": {"ionisation_energy": 6.99, "electron_affinity": 0.91}, "gap": 6.08}}, "the_crystal's_edges": {"r²SCAN+rVV10": {"top": {"ionisation_energy": 6.5, "electron_affinity": 1.53}, "bottom": {"ionisation_energy": 6.18, "electron_affinity": 1.2}, "gap": 4.98}, "one-shot HSE06": {"top": {"ionisation_energy": 7.26, "electron_affinity": 1.03}, "bottom": {"ionisation_energy": 6.93, "electron_affinity": 0.7}, "gap": 6.23}}, "change_in_the_crystal's_ionisation_energy_from_the_bare_film_as_the_faces'_mean": {"r²SCAN+rVV10": -1.06, "one-shot HSE06": -1.06, "methods_agree_on_the_sign": "yes"}}, "r²SCAN+rVV10_structure": {"about": "Coordinations are Hoppe's effective ones, with their weighted bond lengths. An anion's charge is Bader's, with its hydrogens'. A face's anions are those down to 1.2 Å under its outer layer of cations.", "space_group_within_0.05_A": "P1", "its_cut_leaves_two_like_faces": false, "the_crystal": {"coordination": 6.8, "bond_A": 2.131, "bader_charge_e": 2.67, "anions": ["4 O on 3 cations at 2.10 Å, -1.32 e", "4 O on 4 cations at 2.17 Å, -1.34 e"]}, "layers_of_cations_from_the_top": {"coordination": [6.5, 6.8, 6.8, 6.8, 6.6], "bond_A": [2.127, 2.131, 2.131, 2.133, 2.151], "bader_charge_e": [2.65, 2.67, 2.66, 2.67, 2.66]}, "spacings_between_them_A": [2.939, 2.939, 2.933, 2.94], "their_changes_from_the_crystal's_percent": [0.0, 0.0, -0.2, 0.1], "each_face's_anions_and_any_foreign_ones_inside": {"top": ["4 O on 3 cations at 2.12 Å, -1.32 e", "2 O on 4 cations at 2.17 Å, -1.34 e", "1 OH on 1 cation at 2.08 Å, -0.69 e", "2 OH on 2 cations at 2.19 Å, -0.69 e", "1 OH2 on 1 cation at 2.28 Å, +0.03 e"], "bottom": ["4 O on 3 cations at 2.15 Å, -1.32 e", "2 O on 4 cations at 2.17 Å, -1.33 e", "3 OH on 2 cations at 2.24 Å, -0.70 e"]}, "cell_A": [[7.108, 0.0, 0.0], [3.538, 6.319, 0.0], [0.0, 0.0, 30.5]], "fractional_positions": {"H": "0.3475 0.5722 0.7698; 0.7504 0.5614 0.7631; 0.7937 0.7530 0.7521; 0.3221 0.3286 0.7434; 0.6664 0.1192 0.7412; 0.2153 0.9750 0.2477; 0.5097 0.6225 0.2309; 0.9385 0.5869 0.2302", "O": "0.8599 0.5978 0.7545; 0.4715 0.4682 0.7540; 0.2613 0.2559 0.7263; 0.7283 0.9889 0.7241; 0.3115 0.8661 0.7094; 0.8100 0.3129 0.7034; 0.1268 0.6554 0.6927; 0.6724 0.6908 0.6702; 0.5093 0.2676 0.6559; 0.1399 0.1715 0.6554; 0.9255 0.9485 0.6292; 0.3957 0.6529 0.6211; 0.9888 0.5393 0.6164; 0.4737 0.9925 0.6106; 0.8044 0.3338 0.5949; 0.3308 0.3623 0.5711; 0.7958 0.8566 0.5608; 0.1738 0.9496 0.5584; 0.5841 0.6311 0.5332; 0.0514 0.3417 0.5237; 0.6512 0.2236 0.5202; 0.1347 0.6759 0.5149; 0.4621 0.0199 0.5000; 0.9922 0.0456 0.4750; 0.4563 0.5372 0.4639; 0.8262 0.6390 0.4620; 0.2420 0.3113 0.4367; 0.7085 0.0270 0.4280; 0.3175 0.9052 0.4244; 0.7948 0.3611 0.4182; 0.1226 0.7046 0.4065; 0.6538 0.7311 0.3758; 0.1141 0.2256 0.3668; 0.4838 0.3204 0.3657; 0.9000 0.9993 0.3420; 0.3445 0.7363 0.3363; 0.9868 0.5944 0.3303; 0.4455 0.0468 0.3194; 0.7597 0.3990 0.3106; 0.3132 0.4167 0.2787; 0.7841 0.9103 0.2718; 0.0911 0.0511 0.2672; 0.4344 0.7263 0.2533; 0.8962 0.5128 0.2507", "Hf": "0.0009 0.9925 0.6888; 0.4788 0.5377 0.6882; 0.9910 0.4671 0.6864; 0.4621 0.0195 0.6802; 0.6630 0.6693 0.5947; 0.6494 0.1619 0.5916; 0.1422 0.2154 0.5869; 0.1333 0.7012 0.5849; 0.3259 0.3532 0.4977; 0.3142 0.8412 0.4948; 0.8022 0.8998 0.4921; 0.7902 0.3867 0.4882; 0.9884 0.0358 0.4023; 0.9736 0.5292 0.3992; 0.4647 0.5838 0.3952; 0.4509 0.0674 0.3913; 0.6309 0.2037 0.3046; 0.6541 0.7218 0.3018; 0.1130 0.2947 0.3002; 0.1192 0.7571 0.2958"}}, "run_times": ["a crystal's r²SCAN+rVV10 relaxation in VASP, with steps from PET-MAD (12 atoms): 430 s on 8 vCPUs (AMD EPYC).", "a search of the faces with the learned potential PET-MAD, 5 runs (60 to 72 atoms): 342 to 865 s each on 16 vCPUs (AMD EPYC, Intel Xeon).", "a film's r²SCAN+rVV10 relaxation in VASP, with steps from PET-MAD, 6 runs (60 to 72 atoms): 754 to 1,299 s each on 16 vCPUs (AMD EPYC, Intel Xeon).", "relaxations with the learned potential PET-MAD, 2 runs (60 to 72 atoms): 46 to 81 s each on 8 vCPUs (AMD EPYC, Intel Xeon).", "a film's single points in VASP, in r²SCAN+rVV10, r²SCAN, PBEsol and the LDA, with Bader's charges by critic2, 2 runs (60 to 72 atoms): 958 to 1,850 s each on 16 vCPUs (AMD EPYC, Intel Xeon).", "a film's one-shot HSE06 single point in VASP, after one in r²SCAN+rVV10, 2 runs (60 to 72 atoms): 1,053 to 1,675 s each on 16 vCPUs (AMD EPYC).", "a crystal's single points in VASP, in r²SCAN+rVV10, r²SCAN, PBEsol and the LDA, with Bader's charges by critic2, 2 runs (12 atoms): 207 to 257 s each on 8 vCPUs (AMD EPYC).", "a crystal's one-shot HSE06 single point in VASP, after one in r²SCAN+rVV10, 3 runs (12 atoms): 124 to 188 s each on 8 vCPUs (AMD EPYC).", "a crystal's r²SCAN+rVV10 relaxation in VASP, with steps from PET-MAD (12 atoms): 473 s on 16 vCPUs (AMD EPYC).", "a crystal's single points in VASP, in r²SCAN+rVV10, r²SCAN, PBEsol and the LDA, with Bader's charges by critic2 (12 atoms): 176 s on 16 vCPUs (AMD EPYC).", "a molecule's r²SCAN+rVV10 relaxation in VASP, and its single points in the other functionals (3 atoms): 457 s on 16 vCPUs (AMD EPYC)."]}